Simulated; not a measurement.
{"formula": "Cu5Zn", "space_group": "Amm2", "property": "relaxed structure and formation energy", "method": {"name": "r²SCAN", "program": "dft", "known_error": "On alloys and other crystals with few anions or none in our tests, it missed measured formation enthalpies by 0.05 eV per atom and volumes by 1.5% on average. Its competing phases and elements may have used any of our builds. Put on one zero, their energies agreed within 0.13 meV per atom in nine of ten, but about one magnetic run in fifty ended in another state."}, "notes": ["A learned potential took the relaxation's first steps, and DFT finished it. No distortion of lower symmetry was looked for, except any that an order of spins or orbitals brings, so the crystal may be unstable against one.", "The hull is built from a list of measured and predicted phases of these elements, in the same method. Most of those were relaxed by a learned potential and then loosely by DFT, which in a few left the potential's cell as it was.", "In our tests the cohesive energies of 22 transition metals missed by 0.4 eV per atom on average, and a compound carries its elements' errors in proportion.", "The states at the Fermi level are averaged over about 0.1 eV.", "A label such as Cu1 counts that element's sites, in the structure's order.", "The formation energy is relative to fcc Cu and hcp Zn."], "structure": {"cell": {"a": 4.166, "b": 2.566, "c": 13.19}, "sites": [["Cu", "2a", 0, 0, 0], ["Cu", "2a", 0, 0, 0.3304], ["Cu", "2a", 0, 0, 0.6653], ["Cu", "2b", 0.5, 0, 0.1126], ["Cu", "2b", 0.5, 0, 0.7763], ["Zn", "2b", 0.5, 0, 0.4442]], "relaxed_in": "r²SCAN", "before_relaxation": {"source": "a calculated one from the Alexandria database", "space_group": "Amm2", "cell": {"a": 4.247, "b": 2.574, "c": 13.464}, "sites": [["Cu", "2a", 0, 0, 0], ["Cu", "2a", 0, 0, 0.3307], ["Cu", "2a", 0, 0, 0.6654], ["Cu", "2b", 0.5, 0, 0.1113], ["Cu", "2b", 0.5, 0, 0.7748], ["Zn", "2b", 0.5, 0, 0.4429]]}}, "values": {"formation_energy_eV_per_atom": -0.037, "energy_above_hull_meV_per_atom": 13, "cohesive_energy_eV_per_atom": 3.53, "band_gap_eV": 0.0, "states_at_fermi_level_per_eV_per_atom": 0.29, "unenhanced_sommerfeld_coefficient_mJ_per_K2_per_mol_of_atoms": 0.68, "density_g_per_cm3": 9.02, "volume_Å3_per_atom": 11.75, "magnetic_order": "none", "dimensions_of_bonding": 3, "is_polar": true, "nearest_neighbours_Å": {"Cu–Cu": 2.51, "Cu–Zn": 2.55}, "neighbours": {"Cu1": "8 Cu at 2.53 to 2.58 Å and 4 Zn at 2.55 Å [anticuboctahedron]", "Cu2": "10 Cu at 2.53 to 2.58 Å and 2 Zn at 2.57 Å [anticuboctahedron]", "Cu3": "12 Cu at 2.53 to 2.57 Å [anticuboctahedron]", "Cu4": "10 Cu at 2.51 to 2.57 Å and 2 Zn at 2.57 Å [anticuboctahedron]", "Cu5": "10 Cu (2 at 2.51, 6 at 2.55 and 2 at 2.57 Å) and 2 Zn at 2.56 Å [anticuboctahedron]", "Zn": "10 Cu (4 at 2.55, 2 at 2.56 and 4 at 2.57 Å) and 2 Zn at 2.57 Å [anticuboctahedron]"}, "lowest_mixture_of_other_formulas": [{"formula": "Cu3Zn", "space_group": "Pm-3m", "share_of_atoms": 0.667, "formation_energy_eV_per_atom": -0.076, "structure_is_by_analogy": true}, {"formula": "Cu", "share_of_atoms": 0.333}], "energy_above_that_mixture_meV_per_atom": 13}, "notes_on_the_results": {"notes": ["Another structure of this formula, one from Alexandria in space group C2/m, lies 12 meV per atom below the crystal. That structure has a formation energy of −0.049 eV per atom and 11.8 Å³ per atom, and is listed with 6 atoms in its primitive cell. On its own mesh of k-points, that structure's gap is zero in r²SCAN.", "No lower state came from starting with parallel spins."]}, "run_times": {"relaxation_and_ground_state": ["The learned potential PET-MAD, first guess at the structure, which DFT may not use (6 atoms): 11 s on 4 vCPUs (AMD EPYC).", "r²SCAN single point, 5 runs (6 atoms): from 14 s (120 k-points, spin-polarised) to 39 s (1,260 k-points) on 4 vCPUs, summing to 1.8 min.", "r²SCAN relaxation (6 atoms, 560 k-points, 4 steps): 25 s on 4 vCPUs (Intel Xeon).", "r²SCAN relaxation (6 atoms, 1,260 k-points, 5 steps): 15 s on 16 vCPUs (Intel Xeon).", "r²SCAN single point with band energies (6 atoms, 630 k-points, bands at 490 k-points): 21 s on 16 vCPUs (Intel Xeon).", "Together these used 19 vCPU-minutes."]}}